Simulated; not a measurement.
{"material": "amorphous SiO₂/largely crystalline HfO₂ with an oxide layer of 75% Ge and 25% Ba", "family": "dipole layers between amorphous silica and largely crystalline hafnia", "design": {"dopant": "Ba", "codopant": "Ge", "share": 75}, "added_cations_1e14_per_cm2": {"Ba": 1.81, "Ge": 5.44}, "method": "Learned potentials made this structure. NEP89 quenched the two films, and PET-MAD relaxed them, and then, with every mass set to 25 u, melted the middle of the stack at 5000 K, held it at 3200 K for 4.5 ps, cooled it to 1400 K in 9 ps and then to 100 K, and relaxed it. r²SCAN at 500 eV (PAW, Γ point, dipole correction) then relaxed it for up to 12 steps, towards 0.12 eV/Å. Atoms tagged 0 stayed where the potentials put them, and those tagged 2 moved as one body. The undoped stacks' and crystalline oxides' values were calculated beforehand in the DFT code, with the same PAW files. A threshold shift is the vacuum step of a blank, which is the same stack with a layer of HfO₂, less this stack's.", "check_against_measurements": "This method missed its check: for six elements, differences between mean shifts were 0.32 V off, where 0.25 was allowed and predicting no change gives 0.44. That supports a large change's direction, and not its size. The other quantities are unchecked. No measured shift was compared for Ba. No measured shift was compared for Ge.", "limits": "There is no silicon channel, gate metal or fixed charge, and the layer was put at the interface by hand. The potentials have no explicit long-range electrostatics. PET-MAD's energies favour large dipoles more than r²SCAN's do, so it probably exaggerates differences between layers. The slab's free faces can set its gap. The melt's height is fixed by an assumed volume for each oxide, which the added thickness mostly repeats.", "note": "This is one small glass. Its step scatters from glass to glass by 0.6 to 1.2 V, depending on the layer, so only the mean of many is a prediction. A state's shares are as the DFT code divides it among the atoms, and another division would give other shares.", "zero_of_the_shifts": "The blank only adds HfO₂ to HfO₂, which should shift nothing, yet its vacuum step lies 0.26 ± 0.05 V from that of the stack with no layer, for an unknown cause. So the zero of these shifts is unsure by about that much, and those from the blank were mostly more negative than the measured ones.", "threshold_shift_of_all_cells_V": {"mean": -0.513, "standard_error": 0.077, "cells": 126, "mean_from_the_stack_with_no_layer": -0.243}, "r2SCAN": {"vacuum_step_hafnia_less_silica_eV": -0.723, "slab_gap_eV": 3.651, "highest_filled_state_shares": {"O": 0.94, "Si": 0.0, "Hf": 0.05, "Ge": 0.0, "Ba": 0.0}, "lowest_empty_state_shares": {"O": 0.62, "Si": 0.07, "Hf": 0.02, "Ge": 0.25, "Ba": 0.03}, "threshold_shift_V": -0.691, "largest_force_left_eV_per_angstrom": 0.107, "dopants": {"Ba": {"effective_coordination_number": 5.13, "oxygen_bond_angstrom": 2.704, "share_of_its_oxygens_on_Si": 0.4, "share_of_its_oxygens_on_Hf": 0.4}, "Ge": {"effective_coordination_number": 4.08, "oxygen_bond_angstrom": 1.765, "share_of_its_oxygens_on_Si": 0.3, "share_of_its_oxygens_on_Hf": 0.45}}, "Si_O_Si_bridges": 43, "oxygens_on_one_Si": 10, "O_O_bonds": 0}, "structure_from_the_learned_potentials": {"cell_angstrom": [10.5, 10.5, 29.0], "elements": "O O O O O Si Si O Si Si Si O Si Si O O O Si O Si Si O O Si Si Si O O O O O Si O O O O O O O O Si O O O Si O O O O O O O O Si O O O Si Si O Si Si Si O Si O Si O O O O O Hf O O O Hf O Hf O O O O O O O Hf O O O Hf Hf O O O O Hf O O O O O O Hf Hf O Hf O Hf O O Hf O O Hf Hf O O Hf O Hf O Hf O Hf O Hf O O Hf O Hf O O Hf O O O O O O O Hf Hf Ge O O O O Ba O O Ba O O O O Ge Ge O O O Ge O Ge Ge", "tags": "1010110000001111001011010011000100110011101000010101110010110100101101102112222212121122122122212121111111122221112221122112111222121212212112111111111111111111111111", "positions_angstrom": [[10.066, 6.283, 16.931], [6.463, 9.793, 5.099], [5.076, 5.18, 11.85], [7.145, 3.904, 5.48], [4.205, 7.161, 10.382], [9.493, 0.779, 8.923], [5.062, 9.721, 5.937], [4.737, 3.018, 6.023], [2.286, 0.317, 6.016], [1.471, 7.931, 7.285], [6.609, 5.971, 8.372], [3.157, 4.156, 7.753], [8.778, 5.343, 17.073], [7.557, 4.315, 14.285], [1.276, 8.244, 8.823], [3.275, 4.156, 13.524], [5.326, 6.929, 7.997], [5.747, 4.28, 6.214], [1.272, 5.971, 14.644], [3.699, 2.698, 7.212], [1.439, 9.549, 9.788], [4.571, 1.239, 10.731], [3.79, 0.089, 5.38], [4.862, 4.111, 13.048], [8.681, 3.822, 6.047], [6.807, 9.943, 8.366], [10.428, 10.209, 9.777], [2.069, 8.557, 10.963], [4.597, 8.189, 5.827], [6.177, 4.528, 7.765], [0.676, 4.201, 8.391], [3.483, 1.581, 9.652], [8.748, 3.639, 7.667], [8.982, 10.395, 5.16], [9.941, 6.939, 11.705], [6.662, 6.032, 9.979], [1.889, 9.407, 6.728], [8.011, 6.479, 7.651], [9.817, 2.213, 9.61], [7.864, 0.597, 8.939], [2.158, 4.28, 9.045], [4.516, 2.015, 8.431], [5.226, 2.599, 12.671], [9.978, 0.842, 7.376], [9.97, 1.032, 5.76], [5.452, 10.163, 7.476], [8.366, 7.775, 5.337], [2.529, 2.93, 9.934], [2.732, 6.909, 7.033], [2.477, 0.27, 9.467], [0.962, 0.732, 5.152], [3.278, 0.577, 12.835], [5.868, 10.305, 12.249], [2.647, 7.006, 10.771], [9.45, 2.54, 5.4], [2.49, 1.681, 6.89], [6.118, 7.71, 11.962], [7.912, 9.303, 5.678], [6.688, 9.175, 11.419], [6.444, 9.197, 9.785], [9.066, 6.73, 6.391], [5.528, 6.499, 11.043], [4.341, 6.862, 6.688], [4.889, 5.607, 5.783], [4.726, 1.042, 12.343], [9.337, 5.275, 5.71], [9.731, 3.704, 8.97], [5.281, 0.835, 14.476], [0.046, 7.358, 6.721], [2.161, 5.683, 9.91], [9.258, 4.661, 10.206], [7.828, 9.237, 7.311], [9.558, 9.31, 22.361], [10.054, 9.226, 16.65], [2.762, 0.512, 15.59], [0.171, 0.56, 22.082], [6.89, 7.56, 23.452], [5.738, 2.31, 23.892], [4.299, 2.308, 22.372], [2.93, 9.302, 23.834], [6.262, 7.771, 19.553], [0.486, 5.811, 23.898], [0.417, 1.403, 16.412], [5.739, 5.814, 23.892], [6.798, 5.554, 20.326], [0.602, 4.376, 12.399], [6.89, 4.061, 23.458], [2.929, 5.805, 23.845], [4.164, 5.89, 20.297], [0.172, 4.059, 22.085], [9.556, 2.311, 22.364], [2.938, 7.516, 19.589], [2.893, 0.559, 21.887], [5.419, 4.058, 22.076], [2.93, 2.301, 23.85], [7.938, 0.148, 15.354], [9.557, 5.811, 22.36], [4.192, 4.17, 18.43], [0.487, 2.308, 23.901], [8.249, 9.238, 11.818], [8.715, 0.905, 17.95], [9.366, 2.291, 20.11], [1.464, 3.227, 18.805], [2.828, 0.464, 19.691], [10.435, 2.252, 18.149], [1.727, 6.019, 19.425], [0.17, 7.436, 15.499], [5.42, 7.557, 22.066], [4.301, 5.806, 22.371], [2.896, 7.546, 21.886], [8.177, 2.314, 23.829], [8.184, 7.414, 19.742], [6.829, 2.432, 20.138], [6.606, 3.986, 18.227], [1.638, 7.556, 23.471], [1.637, 4.055, 23.477], [8.146, 4.06, 21.873], [0.999, 0.652, 18.903], [5.607, 5.758, 18.776], [8.146, 0.564, 21.872], [6.887, 0.561, 23.455], [9.338, 5.796, 20.246], [8.062, 4.111, 19.753], [8.178, 9.311, 23.822], [2.703, 4.327, 19.76], [3.816, 0.929, 17.963], [7.961, 0.673, 19.842], [2.894, 4.048, 21.893], [0.488, 9.308, 23.899], [4.303, 9.307, 22.363], [5.947, 4.582, 14.188], [1.639, 0.556, 23.473], [4.982, 9.48, 16.4], [0.174, 7.561, 22.077], [5.383, 2.424, 18.704], [5.739, 9.31, 23.885], [8.178, 5.814, 23.824], [8.946, 9.307, 20.177], [8.148, 7.558, 21.87], [4.09, 9.368, 20.182], [5.786, 1.826, 16.632], [5.417, 0.56, 22.07], [1.412, 10.159, 16.955], [5.464, 9.106, 18.336], [8.514, 10.006, 16.879], [2.596, 6.579, 12.349], [0.339, 9.515, 13.02], [1.786, 8.543, 15.769], [9.219, 3.976, 17.881], [0.994, 1.365, 13.638], [7.49, 8.914, 17.735], [2.238, 9.128, 18.547], [3.547, 8.782, 13.932], [7.757, 2.685, 14.434], [4.293, 7.297, 18.094], [6.142, 0.372, 19.04], [9.162, 7.694, 14.235], [9.614, 5.232, 11.824], [6.786, 1.44, 15.155], [8.313, 4.786, 12.92], [7.732, 6.203, 17.983], [8.16, 5.005, 15.602], [1.907, 5.244, 13.245], [3.905, 2.234, 20.216], [9.558, 8.426, 12.689], [4.398, 0.622, 16.175]]}, "structure_after_r2SCAN": {"cell_angstrom": [10.5, 10.5, 29.0], "elements": "O O O O O Si Si O Si Si Si O Si Si O O O Si O Si Si O O Si Si Si O O O O O Si O O O O O O O O Si O O O Si O O O O O O O O Si O O O Si Si O Si Si Si O Si O Si O O O O O Hf O O O Hf O Hf O O O O O O O Hf O O O Hf Hf O O O O Hf O O O O O O Hf Hf O Hf O Hf O O Hf O O Hf Hf O O Hf O Hf O Hf O Hf O Hf O O Hf O Hf O O Hf O O O O O O O Hf Hf Ge O O O O Ba O O Ba O O O O Ge Ge O O O Ge O Ge Ge", "tags": "1010110000001111001011010011000100110011101000010101110010110100101101102112222212121122122122212121111111122221112221122112111222121212212112111111111111111111111111", "positions_angstrom": [[10.052, 6.098, 16.946], [6.463, 9.793, 5.099], [5.083, 5.123, 11.868], [7.145, 3.904, 5.48], [4.195, 7.113, 10.408], [9.494, 0.771, 8.925], [5.062, 9.721, 5.937], [4.737, 3.018, 6.023], [2.286, 0.317, 6.016], [1.471, 7.931, 7.285], [6.609, 5.971, 8.372], [3.157, 4.156, 7.753], [8.771, 5.145, 17.089], [7.539, 4.174, 14.288], [1.268, 8.24, 8.817], [3.269, 4.098, 13.508], [5.326, 6.929, 7.997], [5.747, 4.28, 6.214], [1.18, 5.796, 14.611], [3.699, 2.698, 7.212], [1.435, 9.532, 9.796], [4.549, 1.215, 10.735], [3.79, 0.089, 5.38], [4.855, 4.036, 13.055], [8.681, 3.822, 6.047], [6.807, 9.943, 8.366], [10.426, 10.196, 9.768], [2.069, 8.531, 10.959], [4.597, 8.189, 5.827], [6.177, 4.528, 7.765], [0.676, 4.201, 8.391], [3.476, 1.567, 9.65], [8.748, 3.639, 7.667], [8.982, 10.395, 5.16], [9.894, 6.856, 11.713], [6.648, 5.997, 9.976], [1.889, 9.407, 6.728], [8.011, 6.479, 7.651], [9.827, 2.204, 9.599], [7.861, 0.6, 8.93], [2.156, 4.27, 9.044], [4.516, 2.015, 8.431], [5.205, 2.514, 12.707], [9.978, 0.842, 7.376], [9.97, 1.032, 5.76], [5.452, 10.163, 7.476], [8.366, 7.775, 5.337], [2.53, 2.919, 9.923], [2.732, 6.909, 7.033], [2.469, 0.256, 9.463], [0.962, 0.732, 5.152], [3.261, 0.485, 12.822], [5.859, 10.257, 12.221], [2.633, 6.975, 10.785], [9.45, 2.54, 5.4], [2.49, 1.681, 6.89], [6.127, 7.657, 11.955], [7.912, 9.303, 5.678], [6.691, 9.124, 11.415], [6.462, 9.174, 9.775], [9.066, 6.73, 6.391], [5.521, 6.445, 11.055], [4.341, 6.862, 6.688], [4.889, 5.607, 5.783], [4.704, 0.968, 12.343], [9.337, 5.275, 5.71], [9.732, 3.694, 8.968], [5.245, 0.681, 14.503], [0.046, 7.358, 6.721], [2.159, 5.67, 9.899], [9.23, 4.638, 10.192], [7.828, 9.237, 7.311], [9.513, 9.068, 22.382], [10.018, 9.038, 16.66], [2.738, 0.33, 15.608], [0.126, 0.318, 22.103], [6.845, 7.318, 23.473], [5.693, 2.068, 23.912], [4.254, 2.066, 22.393], [2.885, 9.06, 23.855], [6.237, 7.545, 19.544], [0.441, 5.569, 23.918], [0.389, 1.19, 16.432], [5.694, 5.572, 23.912], [6.781, 5.335, 20.341], [0.602, 4.296, 12.323], [6.846, 3.819, 23.478], [2.884, 5.563, 23.866], [4.134, 5.657, 20.314], [0.127, 3.816, 22.106], [9.511, 2.068, 22.385], [2.905, 7.282, 19.614], [2.848, 0.317, 21.907], [5.374, 3.816, 22.096], [2.885, 2.059, 23.871], [7.922, -0.001, 15.346], [9.512, 5.568, 22.381], [4.166, 3.932, 18.447], [0.442, 2.066, 23.922], [8.248, 9.174, 11.825], [8.682, 0.679, 17.964], [9.343, 2.057, 20.119], [1.443, 3.044, 18.758], [2.804, 0.224, 19.723], [10.413, 2.041, 18.165], [1.706, 5.787, 19.444], [0.134, 7.264, 15.51], [5.375, 7.314, 22.087], [4.256, 5.564, 22.392], [2.851, 7.304, 21.907], [8.132, 2.072, 23.85], [8.146, 7.166, 19.78], [6.803, 2.193, 20.167], [6.583, 3.755, 18.256], [1.594, 7.314, 23.492], [1.592, 3.813, 23.498], [8.101, 3.818, 21.893], [0.992, 0.453, 18.911], [5.578, 5.533, 18.796], [8.101, 0.322, 21.893], [6.842, 0.319, 23.476], [9.309, 5.551, 20.261], [8.034, 3.876, 19.77], [8.133, 9.069, 23.843], [2.677, 4.093, 19.769], [3.803, 0.69, 17.988], [7.939, 0.436, 19.858], [2.849, 3.806, 21.914], [0.443, 9.066, 23.919], [4.258, 9.065, 22.384], [5.937, 4.502, 14.198], [1.594, 0.314, 23.494], [4.933, 9.279, 16.396], [0.129, 7.319, 22.098], [5.363, 2.193, 18.74], [5.694, 9.068, 23.906], [8.133, 5.572, 23.845], [8.904, 9.067, 20.185], [8.104, 7.316, 21.89], [4.062, 9.132, 20.196], [5.776, 1.616, 16.674], [5.372, 0.318, 22.091], [1.386, 9.945, 16.977], [5.435, 8.876, 18.326], [8.467, 9.806, 16.866], [2.545, 6.526, 12.354], [0.321, 9.405, 13.028], [1.758, 8.364, 15.756], [9.196, 3.764, 17.878], [0.997, 1.24, 13.734], [7.42, 8.69, 17.654], [2.18, 8.895, 18.588], [3.552, 8.683, 13.938], [7.683, 2.542, 14.433], [4.262, 7.071, 18.115], [6.128, 0.123, 19.072], [9.133, 7.568, 14.242], [9.589, 5.15, 11.831], [6.754, 1.281, 15.178], [8.31, 4.618, 12.918], [7.705, 5.981, 17.992], [8.169, 4.834, 15.604], [1.882, 5.15, 13.211], [3.862, 1.999, 20.232], [9.529, 8.33, 12.715], [4.374, 0.431, 16.204]]}, "run_times": ["melt and quench of 2 cells with the learned potential PET-MAD, 64 runs (166 atoms): 2,185 to 6,612 s each on 4 vCPUs (AMD EPYC, Intel Xeon).", "r²SCAN relaxation, 128 runs (166 atoms): 106 to 1,053 s each on 16 vCPUs (AMD EPYC, Intel Xeon).", "HSE06 single point, 4 runs (166 atoms): 388 to 528 s each on 16 vCPUs (AMD EPYC)."]}